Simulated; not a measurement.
{"formula": "ScAl7N8", "space_group": "Cm", "property": "a dopant's or impurity's charge states, levels and formation energy", "of": {"defect": "interstitial Si"}, "series": ["Guests between the atoms in ScAl7N8 (Cm)", "Si between the atoms in different crystals"], "results": {"r²SCAN": {"method": {"name": "r²SCAN supercell at one k-point, searched from several starting structures in PBEsol, with more supplied afterwards, corrected for its size, and set against HSE06's band edges, with the energies of the states that are stable or nearly so from a larger supercell of 128 atoms", "program": "VASP 6.6.1 for the supercells and the alignment of the band edges, and our DFT code for the host's permittivities, gap in HSE06 and competing phases, with our own scripts for the search, the relaxations and the size correction", "known_error": "As it's run here, against 10 measured levels of interstitials (all in Si or Ge), this method was 0.08 eV off on average, or 7% of the gap (18% at worst), where guessing mid-gap is 27% off. Any that it didn't find in the gap (2) count as at its edge. That passed our mark. The tests of the method as it's run here weren't blind: the calculation, and our rules for which values count, were refined after results on those cases had been seen, though nothing was fitted to them. Formation energies were checked only for 8 interstitial 3d metals in Si, and were 0.43 eV (16%) from measured ones on average, and mostly too low.", "formation_energies": "They are VASP's, all lowered by 0.10 eV, which is our DFT code's difference from it on single points at a charge of +4, each with its own elements. That is because VASP's PAW files here are lighter. At a charge of 0 the shifted energy still lies about 0.12 eV below our DFT code's."}, "values": {"host_band_gap_in_HSE06_eV": 5.35, "stable_charges": [4, 3, 2, 0, -1, -2], "transition_levels": [{"charges": "+4/+3", "above_valence_band_eV": 3.15, "below_conduction_band_eV": 2.2}, {"charges": "+3/+2", "above_valence_band_eV": 3.51}, {"charges": "+2/0", "above_valence_band_eV": 3.67, "below_conduction_band_eV": 1.68}, {"charges": "0/-1", "above_valence_band_eV": 3.83, "below_conduction_band_eV": 1.51}, {"charges": "-1/-2", "above_valence_band_eV": 4.29, "below_conduction_band_eV": 1.06}], "formation_energy_with_fermi_level_at_valence_band_top_eV": {"+4": -6.44, "+2": 0.22, "+1": 4.37, "0": 7.55, "-1": 11.38, "-2": 15.67, "-3": 21.45}, "growth_for_these_energies": {"favours_the_defect": "most", "chemical_potentials_from_elements_at_0_K_eV": {"Si": 0.0}, "in_equilibrium_with": ["elemental Si"]}, "unpaired_electrons": {"+4": 0, "+3": 1, "+2": 0, "0": null, "-1": 1, "-2": 0}, "capture_of_a_carrier": {"charge_before": 3, "captures": "hole", "zero_phonon_line_eV": 3.15, "relaxation_energy_eV": 0.77, "mean_phonon_energy_meV": 81, "huang_rhys_factor": 9.5, "emission_peak_if_radiative_eV": 2.37, "emission_width_at_300_K_eV": 0.62}}, "bader_charges": {"method": "Bader's partition of r²SCAN's density in our DFT code, on VASP's structures and spins, in units of e. They are usually much smaller than formal charges.", "by_the_cell's_charge": {"+4": {"guest": 3.18, "nearest_neighbours": [{"element": "N", "count": 4, "mean_charge": -2.41, "in_the_perfect_crystal": -2.34}]}, "+3": {"guest": 3.17, "nearest_neighbours": [{"element": "N", "count": 4, "mean_charge": -2.42, "in_the_perfect_crystal": -2.34}]}, "+2": {"guest": 1.6, "nearest_neighbours": [{"element": "N", "count": 3, "mean_charge": -2.41, "in_the_perfect_crystal": -2.34}]}, "0": {"guest": -0.06, "nearest_neighbours": [{"element": "N", "count": 1, "mean_charge": -2.37, "in_the_perfect_crystal": -2.49}]}, "−1": {"guest": -0.6, "nearest_neighbours": [{"element": "N", "count": 1, "mean_charge": -2.42, "in_the_perfect_crystal": -2.49}]}, "−2": {"guest": -1.17, "nearest_neighbours": [{"element": "N", "count": 1, "mean_charge": -2.52, "in_the_perfect_crystal": -2.49}]}}}, "g0w0": {"method": "Our DFT code ran G₀W₀ from r²SCAN, without spin–orbit coupling, on the host's own cell, with a k-mesh of 3×3×3, and on the defect's closed shells, with the supercell's 64 sites and one k-point. A closed shell's quasiparticle gives the level with the atoms held, and our own code corrects that for the cell's size, taking its charge as a point. VASP's energy of the relaxation that follows is added where an electron leaves, and subtracted where one arrives. A level that takes several electrons at once is the mean of its steps. These levels weren't converged in the cell's size or checked against measurements, and a d or f level can depend strongly on the functional from which G₀W₀ starts.", "host's_gap_eV": 5.98, "levels": {"(+4/+3)": {"r²SCAN's_level_as_percent_of_HSE06's_gap": 59, "as_percent_of_its_gap": 55, "steps": [{"from_charge": 4, "to_charge": 3, "G₀W₀'s_level_with_the_atoms_held_eV": 4.0, "r²SCAN's_relaxation_energy_eV": 0.51, "change_in_a_larger_supercell_eV": -0.19}]}, "(+3/+2)": {"r²SCAN's_level_as_percent_of_HSE06's_gap": 66, "G₀W₀'s_level_above_its_valence_band_eV": 3.58, "as_percent_of_its_gap": 60, "steps": [{"from_charge": 2, "to_charge": 3, "G₀W₀'s_level_with_the_atoms_held_eV": 1.09, "r²SCAN's_relaxation_energy_eV": 2.69, "change_in_a_larger_supercell_eV": -0.19, "doubt": "The guest has a host atom's site at a charge of +3 but not at +2, so this relaxation energy includes that rearrangement."}]}, "(−1/−2)": {"r²SCAN's_level_as_percent_of_HSE06's_gap": 80, "G₀W₀'s_level_above_its_valence_band_eV": 4.5, "as_percent_of_its_gap": 75, "steps": [{"from_charge": -2, "to_charge": -1, "G₀W₀'s_level_with_the_atoms_held_eV": 3.63, "r²SCAN's_relaxation_energy_eV": 0.82, "change_in_a_larger_supercell_eV": 0.06}]}}}}, "HSE06": {"method": {"name": "HSE06 supercell at one k-point, with the atoms relaxed from where r²SCAN left them after a search in PBEsol, and from the structures that were supplied afterwards, and corrected for its size, with r²SCAN's changes of energy in a larger supercell of 128 atoms", "program": "Our DFT code, after the semilocal runs in VASP 6.6.1, with our own scripts for the search, the relaxations and the size correction", "known_error": "As it's run here, against 9 measured levels of interstitials (all in Si or Ge), this method was 0.13 eV off on average, or 12% of the gap (28% at worst), where guessing mid-gap is 26% off. Any that it didn't find in the gap (2) count as at its edge. That missed our pass mark, since it lacked over a fifth of the levels. It gave no value for 1 more. The tests of the method as it's run here weren't blind: the calculation, and our rules for which values count, were refined after results on those cases had been seen, though nothing was fitted to them."}, "values": {"host_band_gap_eV": 5.35, "stable_charges": [4, 3, 2, 0, -1, -2], "transition_levels": [{"charges": "+4/+3", "above_valence_band_eV": 3.16, "below_conduction_band_eV": 2.19}, {"charges": "+3/+2", "above_valence_band_eV": 3.46, "below_conduction_band_eV": 1.88}, {"charges": "+2/0", "above_valence_band_eV": 3.7, "below_conduction_band_eV": 1.65}, {"charges": "0/-1", "above_valence_band_eV": 3.7, "below_conduction_band_eV": 1.64}, {"charges": "-1/-2", "above_valence_band_eV": 4.21, "below_conduction_band_eV": 1.14}], "capture_of_a_carrier": {"charge_before": 3, "captures": "hole", "zero_phonon_line_eV": 3.16, "relaxation_energy_eV": 0.78, "mean_phonon_energy_meV": 83, "huang_rhys_factor": 9.4, "emission_peak_if_radiative_eV": 2.38, "emission_width_at_300_K_eV": 0.62}}}, "DD-RSH-CAM": {"method": {"name": "DD-RSH-CAM supercell at one k-point, with the atoms relaxed from where r²SCAN left them after a search in PBEsol, and from the structures that were supplied afterwards, and corrected for its size, with r²SCAN's changes of energy in a larger supercell of 128 atoms", "program": "Our DFT code, after the semilocal runs in VASP 6.6.1, with our own scripts for the search, the relaxations and the size correction", "known_error": "As it's run here, against 9 measured levels of interstitials (all in Si or Ge), this method was 0.23 eV off on average, or 20% of the gap (54% at worst), and mostly too high, where guessing mid-gap is 26% off. Any that it didn't find in the gap (2) count as at its edge. That missed our pass mark, since it lacked over a fifth of the levels. It gave no value for 1 more. The tests of the method as it's run here weren't blind: the calculation, and our rules for which values count, were refined after results on those cases had been seen, though nothing was fitted to them."}, "values": {"host_band_gap_eV": 6.0, "stable_charges": [4, 3, 2, 0, -1, -2], "transition_levels": [{"charges": "+4/+3", "above_valence_band_eV": 3.79, "below_conduction_band_eV": 2.21}, {"charges": "+3/+2", "above_valence_band_eV": 3.93, "below_conduction_band_eV": 2.07}, {"charges": "+2/0", "above_valence_band_eV": 4.19}, {"charges": "0/-1", "above_valence_band_eV": 4.25, "below_conduction_band_eV": 1.76}, {"charges": "-1/-2", "above_valence_band_eV": 4.78, "below_conduction_band_eV": 1.23}], "capture_of_a_carrier": {"charge_before": 3, "captures": "hole", "zero_phonon_line_eV": 3.79, "relaxation_energy_eV": 0.8, "mean_phonon_energy_meV": 85, "huang_rhys_factor": 9.5, "emission_peak_if_radiative_eV": 2.99, "emission_width_at_300_K_eV": 0.64}}}}, "formation_energy_from_the_elements_in_mid_gap": {"about": "The guest comes from its element at 0 K, and any atom that it replaces returns to its own, so no compound limits their chemical potentials. The Fermi level is in the middle of HSE06's gap, and each method has its own lowest charge there. The elements have r²SCAN's structures and magnetic orders in each method, but for weak moments and moves worth under 0.05 eV, and any change that r²SCAN found in a larger supercell is added in each. Unless it's noted otherwise, the r²SCAN and rev-vdW-DF2 values are VASP's, shifted by our DFT code's difference from it on single points in r²SCAN. The HSE06 value comes from the same code and supercells as its levels, with no dispersion forces. The rev-vdW-DF2 value comes from single points in VASP on r²SCAN's structures and spins, at each charge within 0.5 eV of the lowest in r²SCAN. HSE06's and rev-vdW-DF2's formation energies haven't been checked against measurements.", "rev-vdW-DF2": {"program": "VASP, shifted towards our DFT code", "charge": 4}}, "explaining_quantities": {"about": "These are for the first supercell, and the charges that came out stable, except those whose energy is only an estimate. Each functional relaxes from the last one's structure, and stops once it's predicted to gain under 8 meV more (16 in r²SCAN, after its first step), so distances may be a few hundredths of an Å off its own minimum, or still the last one's. One k-point can split bonds that should be equal, by as much as 6% for a soft centre in a narrow gap, and so a splitting of that size doesn't show a real distortion. A guest's move off its site may be false too. Orbitals are Kohn–Sham ones at the supercell's one k-point, which misses the band edges, and count from that functional's own valence-band top with no correction for the cell's charge, so they aren't transition levels. The nearest atoms needn't all be bonded.", "host_band_edges_on_r²SCAN's_structure_with_the_mean_potentials_aligned": {"r²SCAN": {"valence_band_top_eV": 0.0, "conduction_band_bottom_eV": 4.67}, "HSE06": {"valence_band_top_eV": -0.62, "conduction_band_bottom_eV": 4.72}}, "host_static_permittivity_in_r²SCAN_principal_values": [8.4, 8.5, 10.1], "r²SCAN": {"moments_and_shares": "within VASP's atomic spheres", "by_charge": {"+4": {"no_atom_moved_in_this_functional": true, "nearest_atoms_Å": {"N": [1.75, 1.76, 1.76, 1.79]}, "largest_move_of_a_host_atom_Å": 3.54, "the_cell's_moment_μB": 0, "highest_filled_orbital": {"eV": 0.09, "percent_on_the_guest": 0}, "lowest_empty_orbital": {"eV": 4.06, "percent_on_the_guest": 0}}, "+3": {"nearest_atoms_Å": {"N": [1.74, 1.77, 1.77, 1.8]}, "largest_move_of_a_host_atom_Å": 3.5, "the_cell's_moment_μB": 1, "moment_on_the_guest_μB": 0.0, "highest_filled_orbital": {"eV": 3.6, "percent_on_the_guest": 0}, "lowest_empty_orbital": {"eV": 4.57, "percent_on_the_guest": 1}}, "+2": {"nearest_atoms_Å": {"N": [1.72, 1.79, 1.8], "Al": [2.38]}, "largest_move_of_a_host_atom_Å": 0.65, "the_cell's_moment_μB": 0, "highest_filled_orbital": {"percent_on_the_guest": 28}, "lowest_empty_orbital": {"eV": 4.46, "percent_on_the_guest": 5}}, "0": {"is_settled": false, "nearest_atoms_Å": {"N": [1.68, 2.62], "Al": [2.31, 2.32]}, "largest_move_of_a_host_atom_Å": 0.96, "the_cell's_moment_μB": 2, "moment_on_the_guest_μB": 0.36, "highest_filled_orbital": {"eV": 2.28, "percent_on_the_guest": 36}, "lowest_empty_orbital": {"eV": 3.14, "percent_on_the_guest": 32}}, "-1": {"nearest_atoms_Å": {"N": [1.74], "Al": [2.23, 2.29, 2.67]}, "largest_move_of_a_host_atom_Å": 1.07, "the_cell's_moment_μB": 1, "moment_on_the_guest_μB": 0.17, "highest_filled_orbital": {"eV": 2.55, "percent_on_the_guest": 29}, "lowest_empty_orbital": {"eV": 3.61, "percent_on_the_guest": 32}}, "-2": {"nearest_atoms_Å": {"N": [1.81], "Al": [2.28, 2.31, 2.43]}, "largest_move_of_a_host_atom_Å": 1.53, "the_cell's_moment_μB": 0, "highest_filled_orbital": {"eV": 2.52, "percent_on_the_guest": 30}, "lowest_empty_orbital": {"eV": 4.68, "percent_on_the_guest": 0}}}}, "HSE06": {"moments_and_shares": "Hirshfeld's and Voronoi's, in our DFT code", "by_charge": {"+4": {"nearest_atoms_Å": {"N": [1.76, 1.77, 1.77, 1.79]}, "largest_move_of_a_host_atom_Å": 3.54, "the_cell's_moment_μB": 0, "highest_filled_orbital": {"eV": 0.08, "percent_on_the_guest": 0}, "lowest_empty_orbital": {"eV": 5.11, "percent_on_the_guest": 0}}, "+3": {"nearest_atoms_Å": {"N": [1.74, 1.77, 1.77, 1.79]}, "largest_move_of_a_host_atom_Å": 3.5, "the_cell's_moment_μB": 1, "moment_on_the_guest_μB": 0.0, "highest_filled_orbital": {"eV": 3.8, "percent_on_the_guest": 0}, "lowest_empty_orbital": {"eV": 5.6, "percent_on_the_guest": 2}}, "+2": {"nearest_atoms_Å": {"N": [1.72, 1.78, 1.8], "Al": [2.38]}, "largest_move_of_a_host_atom_Å": 0.64, "the_cell's_moment_μB": 0, "highest_filled_orbital": {"eV": 1.97, "percent_on_the_guest": 28}, "lowest_empty_orbital": {"eV": 5.31, "percent_on_the_guest": 9}}, "0": {"nearest_atoms_Å": {"N": [1.68, 2.62], "Al": [2.32, 2.35]}, "largest_move_of_a_host_atom_Å": 0.96, "the_cell's_moment_μB": 2, "moment_on_the_guest_μB": 0.72, "highest_filled_orbital": {"eV": 2.54, "percent_on_the_guest": 42}, "lowest_empty_orbital": {"eV": 3.93, "percent_on_the_guest": 32}}, "-1": {"nearest_atoms_Å": {"N": [1.73], "Al": [2.25, 2.3, 2.67]}, "largest_move_of_a_host_atom_Å": 1.07, "the_cell's_moment_μB": 1, "moment_on_the_guest_μB": 0.37, "highest_filled_orbital": {"eV": 2.69, "percent_on_the_guest": 40}, "lowest_empty_orbital": {"eV": 4.34, "percent_on_the_guest": 37}}, "-2": {"nearest_atoms_Å": {"N": [1.81], "Al": [2.28, 2.31, 2.45]}, "largest_move_of_a_host_atom_Å": 1.52, "the_cell's_moment_μB": 0, "highest_filled_orbital": {"eV": 2.75, "percent_on_the_guest": 35}, "lowest_empty_orbital": {"eV": 5.53, "percent_on_the_guest": 5}}}}, "DD-RSH-CAM": {"moments_and_shares": "Hirshfeld's and Voronoi's, in our DFT code", "by_charge": {"+4": {"nearest_atoms_Å": {"N": [1.76, 1.76, 1.76, 1.79]}, "largest_move_of_a_host_atom_Å": 3.54, "the_cell's_moment_μB": 0, "highest_filled_orbital": {"eV": 0.06, "percent_on_the_guest": 0}, "lowest_empty_orbital": {"eV": 6.12, "percent_on_the_guest": 0}}, "+3": {"nearest_atoms_Å": {"N": [1.74, 1.77, 1.77, 1.79]}, "largest_move_of_a_host_atom_Å": 3.49, "the_cell's_moment_μB": 1, "moment_on_the_guest_μB": 0.0, "highest_filled_orbital": {"eV": 3.96, "percent_on_the_guest": 0}, "lowest_empty_orbital": {"eV": 6.63, "percent_on_the_guest": 2}}, "+2": {"nearest_atoms_Å": {"N": [1.71, 1.77, 1.79], "Al": [2.39]}, "largest_move_of_a_host_atom_Å": 0.64, "the_cell's_moment_μB": 0, "highest_filled_orbital": {"eV": 2.12, "percent_on_the_guest": 29}, "lowest_empty_orbital": {"eV": 6.22, "percent_on_the_guest": 9}}, "0": {"nearest_atoms_Å": {"N": [1.67, 2.64], "Al": [2.33, 2.34]}, "largest_move_of_a_host_atom_Å": 0.95, "the_cell's_moment_μB": 2, "moment_on_the_guest_μB": 0.72, "highest_filled_orbital": {"eV": 2.7, "percent_on_the_guest": 43}, "lowest_empty_orbital": {"eV": 4.82, "percent_on_the_guest": 32}}, "-1": {"nearest_atoms_Å": {"N": [1.72], "Al": [2.25, 2.31, 2.67]}, "largest_move_of_a_host_atom_Å": 1.07, "the_cell's_moment_μB": 1, "moment_on_the_guest_μB": 0.38, "highest_filled_orbital": {"eV": 2.87, "percent_on_the_guest": 41}, "lowest_empty_orbital": {"eV": 5.24, "percent_on_the_guest": 37}}, "-2": {"nearest_atoms_Å": {"N": [1.81], "Al": [2.28, 2.32, 2.44]}, "largest_move_of_a_host_atom_Å": 1.51, "the_cell's_moment_μB": 0, "highest_filled_orbital": {"eV": 2.95, "percent_on_the_guest": 36}, "lowest_empty_orbital": {"eV": 6.51, "percent_on_the_guest": 5}}}}}, "structure": {"host": {"relaxed_in": "r²SCAN", "relaxed_by": "our DFT code", "cell": {"a": 10.037, "b": 6.322, "c": 7.426, "beta": 132.42}, "sites": [["Sc", "2a", 0, 0, 0], ["Al", "2a", 0.0914, 0, 0.6677], ["Al", "2a", 0.5068, 0, 0.0055], ["Al", "2a", 0.5827, 0, 0.6645], ["Al", "4b", 0.2545, 0.253, 0.5017], ["Al", "4b", 0.3413, 0.2476, 0.1728], ["N", "2a", 0.2063, 0, 1.0004], ["N", "2a", 0.2828, 0, 0.6684], ["N", "2a", 0.7005, 0, 0.0034], ["N", "2a", 0.7621, 0, 0.6476], ["N", "4b", 0.0329, 0.2643, 0.1804], ["N", "4b", 0.4455, 0.2523, 0.5034]], "starting_structure": "an ordered model of a disordered alloy, made by putting other elements into a structure from the Materials Project or the Crystallography Open Database and relaxing it with the learned potential PET-OMat"}, "defect_in_r²SCAN": {"supercell_vectors_Å": [[-5.012, 6.322, 5.48], [5.012, 6.322, -5.48], [-5.026, 6.322, -5.484]], "the_16_nearest_atoms_from_the_guest_by_charge_Å": {"+4": [["N", -0.33, 0.0, -1.72], ["N", -0.62, -1.42, 0.84], ["N", -0.62, 1.42, 0.84], ["N", 1.79, 0.0, 0.03], ["Al", 2.38, 1.57, 0.97], ["Al", 2.38, -1.57, 0.97], ["Al", 2.45, 0.0, -1.81], ["Al", -0.11, -3.07, -0.03], ["Al", -0.11, 3.07, -0.03], ["Al", -0.07, 1.53, 2.72], ["Al", -0.07, -1.53, 2.72], ["Al", -2.58, -1.54, 0.92], ["Al", -2.58, 1.54, 0.92], ["Al", 0.16, 1.69, -2.64], ["Al", 0.16, -1.69, -2.64], ["N", -3.34, 0.0, 0.11]], "+3": [["N", -0.26, 0.0, -1.72], ["N", -0.63, 1.42, 0.84], ["N", -0.63, -1.42, 0.84], ["N", 1.79, 0.0, 0.04], ["Al", 2.37, 1.57, 0.97], ["Al", 2.37, -1.57, 0.97], ["Al", 2.43, 0.0, -1.81], ["Al", -0.13, -3.07, -0.03], ["Al", -0.13, 3.07, -0.03], ["Al", -0.08, 1.52, 2.72], ["Al", -0.08, -1.52, 2.72], ["Al", 0.14, -1.69, -2.66], ["Al", 0.14, 1.69, -2.66], ["Al", -2.6, -1.53, 0.92], ["Al", -2.6, 1.53, 0.92], ["N", -3.37, 0.0, 0.14]], "+2": [["N", 1.19, 1.08, -0.62], ["N", 0.55, -1.57, -0.66], ["N", 0.52, -0.2, 1.72], ["Al", -1.95, 1.2, -0.66], ["Al", 1.48, 1.45, 1.2], ["Al", 1.54, -0.31, -1.86], ["Al", -1.56, -1.83, -0.76], ["Al", -1.54, -0.23, 2.0], ["Al", 1.28, -1.91, 1.12], ["N", -2.07, -0.35, -1.81], ["N", -2.11, 1.4, 1.24], ["N", -1.94, -1.87, 1.1], ["Sc", 1.16, 2.85, -1.66], ["N", 0.65, -0.26, -3.5], ["N", 0.65, 2.91, 2.0], ["N", 3.31, 1.32, 1.18]], "0, not settled": [["N", 1.43, 0.0, 0.88], ["Al", -2.27, 0.0, 0.43], ["Al", 1.28, 0.0, -1.94], ["N", -2.09, 0.0, -1.58], ["Al", 1.46, 1.74, 1.47], ["Al", 1.46, -1.74, 1.47], ["N", -2.21, 1.55, 1.46], ["N", -2.21, -1.55, 1.46], ["N", 0.61, 1.65, -2.52], ["N", 0.61, -1.65, -2.52], ["Al", -1.35, 1.57, -2.39], ["Al", -1.35, -1.58, -2.39], ["N", 0.82, 3.12, 0.38], ["N", 0.82, -3.12, 0.38], ["Sc", -1.29, 2.98, 0.38], ["Sc", -1.29, -2.99, 0.38]], "-1": [["N", 1.41, 0.0, 1.01], ["Al", 1.14, 0.01, -1.92], ["Al", -2.24, 0.0, 0.48], ["Al", 1.39, -1.74, 1.48], ["N", -2.14, 0.0, -1.59], ["Al", 1.39, 1.74, 1.48], ["N", 0.53, -1.67, -2.59], ["N", 0.53, 1.68, -2.59], ["N", -2.32, 1.58, 1.49], ["N", -2.33, -1.58, 1.49], ["Al", -1.4, -1.57, -2.41], ["Al", -1.4, 1.57, -2.41], ["N", 0.76, -3.12, 0.38], ["N", 0.75, 3.12, 0.38], ["Sc", -1.35, -2.95, 0.37], ["Sc", -1.35, 2.96, 0.37]], "-2": [["N", 1.21, 0.0, 1.35], ["Al", 0.95, 0.0, -2.07], ["Al", -2.31, 0.0, 0.2], ["Al", 1.05, -1.82, 1.22], ["Al", 1.06, 1.82, 1.23], ["N", -2.37, 0.0, -1.78], ["Sc", 3.01, 0.0, 0.15], ["N", -2.56, -1.55, 1.2], ["N", -2.56, 1.55, 1.2], ["N", 0.28, 1.62, -2.8], ["N", 0.28, -1.62, -2.8], ["N", 0.51, 3.24, 0.12], ["N", 0.5, -3.24, 0.12], ["Sc", -1.57, 2.95, 0.13], ["Sc", -1.57, -2.96, 0.13], ["N", 0.17, -1.75, 2.92]]}}}, "notes": {"on all the methods": ["Charges from +4 to −4 were calculated, in a supercell of 64 atoms whose images lie 9.8 Å apart. There, at one mean-value k-point, away from Γ, VASP relaxed 235 defect structures with PBEsol, and then, with r²SCAN, the best at each charge that the defect held. A relaxation stops, often at its first step in the second functional, once it is predicted to gain under 4 meV more in the first or 8 meV in the second (16 after its first step), and that gain is counted. One that runs out of steps may have up to 50 meV left. The size correction (after Kumagai and Oba) uses a static permittivity of 8.4 to 10.1 by axis. Of the structures in PBEsol, 84 began from random places, at charges of +4, +3, +2, +1, −1, −2 and −3, and one of these came to no usable end. Where PBEsol left other forms near the best there, the lowest few were relaxed in r²SCAN too. Last, 16 in PBEsol began from the best structure of a nearby charge, which led to a lower state at a charge of 0. That stage, with its finds carried to nearby charges, lowered the first supercell's own state by 0.06 eV at +2 and 0.65 eV at 0. Since the first supercell's size can decide between close structures, four more of them, at charges of −1 and −2, were relaxed in r²SCAN in a larger one too. No clearly lower state came of that. Afterwards the best structure was relaxed again in r²SCAN with another net moment: 0 μB at −4. Such starting structures were picked by the spins that a hybrid or a second code had found in a first pass, by close d orbitals, or by the next charge's new spin. That gave a lower state, in the first supercell by 0.10 eV at −4 (from 2 to 0 μB). After all that, two more structures were supplied, since other runs of ours suggested a lower state or a further stable charge. At +4 and +3 there were two that we had reached by relaxations, at this charge or others, from a structure that our searches by DFT had found for another guest in this crystal. Each was relaxed in r²SCAN in the first supercell and, if it was sound there, in the larger one, which decides. That lowered r²SCAN's own state by 1.55 eV at +4 and 0.82 eV at +3. Each form that we had reached so was also tried in PBEsol at any nearby charge where it seemed promising, and only the best were supplied.", "But for what was supplied, only its likeliest places and some random ones were calculated, so a lower one may have been missed.", "A guest that takes a host atom's site, and leaves that atom between the others, can count as this defect too, but the search often misses such forms. The values aren't compared with those of the two as separate defects, which may cost less.", "At a charge of +4 and +3 it has in effect taken one Sc's site in the first supercell, so the atom without a site is the host's.", "At a charge of −2 it has in effect taken one N's site in the first supercell, so the atom without a site is the host's.", "At a charge of −1 and −2 the larger supercell changed the energy by far more than is usual, so the two cells may have relaxed to different structures, and the energies and levels there are less sure.", "Only the nearest neighbours are listed, so longer bonds may be left out.", "Every value leaves out spin–orbit coupling, which in r²SCAN hardly changes the host's gap.", "The host was relaxed with its symmetry kept. On a coarser k-mesh that both codes took, VASP's gap with the supercell's PAW files differs from our DFT code's in HSE06 by −0.011 eV (−0.2%), and in DD-RSH-CAM by −0.051 eV (−0.8%). The conduction-band bottom is set by our DFT code's gap, so depths below it from VASP's cells would change by as much against VASP's own.", "DD-RSH-CAM's share of exact exchange comes from the electronic permittivity in r²SCAN, and wasn't made self-consistent. Fitted to the screening in the random-phase approximation on r²SCAN's bands, its inverse range is 1.42 Å⁻¹.", "The search can still miss a lower structure. In 91 settled defects of a random sample, twelve further random starting structures at each charge that they held lowered the least energy at some Fermi level by over 0.1 eV in 11, in r²SCAN's first supercell. The median of those falls was 0.4 eV (17% of the gap), and the largest 1.9 eV. Counting unstable charges too, 27 of 424 states fell by over 0.1 eV. This record's values include no such further random structures.", "At a charge of +2, the search's last stage replaced its earlier state, for a gain of under 0.5 eV. That earlier state could still be the lower in a larger supercell or a hybrid.", "To scale any error here, 0.1 eV is 1.9% of this crystal's gap in HSE06. The tests and other runs of ours that the methods' notes cite mostly used earlier builds of the programs."], "on r²SCAN": ["Aligned by the mean electrostatic potential, HSE06's valence-band top lies 0.62 eV below r²SCAN's, and its conduction-band bottom 0.05 eV above r²SCAN's, whose gap is 4.67 eV with the supercell's settings. Unless it is said below, a deep level stays put while those edges move, so its depth changes by that edge's shift.", "With r²SCAN, VASP also relaxed the states that are stable or nearly so in a larger supercell, of 128 atoms whose images lie 11.9 Å apart, and corrected them likewise. That changed their energies by +0.42 eV at +4, +0.23 eV at +3, +0.03 eV at +2, +0.20 eV at +1, +0.36 eV at 0, +0.60 eV at −1 and +0.66 eV at −2. The results include those changes, while the structures and the relaxation that follows a capture are the first cell's. Any other charge takes the change of the nearest one that was repeated. A still larger cell might move (+4/+3), (+3/+2), (+2/0), (0/−1) and the formation energy by up to as much again, either way.", "The level (+2/0) takes more than one electron at once (negative U), and there the charge +1 lies 0.48 eV higher.", "At a charge of +2, it has 3 N at 1.72 to 1.80 Å. At a charge of +3, with one unpaired electron and 76% of the atoms' spin on one Sc, it has 4 N at 1.74 to 1.80 Å, and one Sc atom has moved 3.5 Å away from it. At a charge of +4, it has 4 N at 1.75 to 1.79 Å, and one Sc atom has moved 3.5 Å away from it. At a charge of 0, with two unpaired electrons and 51% of the atoms' spin on one Si and one N, it has 1 N at 1.68 Å, and one Al atom has moved 1.0 Å away from it. At a charge of −1, with one unpaired electron and 36% of the atoms' spin on one Si, it has 1 N at 1.74 Å, and one N atom has moved 1.1 Å away from it.", "The atoms then move, by 1.0 amu^½ Å in mass-weighted distance, and give 0.77 eV to phonons, so the emission peaks at 2.37 eV. Of that relaxation, 0.28 eV is the correction for the cell's size, mostly for the ions' polarisation beyond it. The motion and its forces are only those within the cell. By the forces that set off that motion, the phonons' mean energy is 81 meV, and so the Huang–Rhys factor is 9.5. That makes the band 0.59 eV wide at half its height in the cold, and 0.62 eV at 300 K. The two states' parabolas cross 1.8 eV up, which is the classical barrier to capture without light. Any error in HSE06's gap passes into these energies. Stiff modes rule the phonons' mean energy, so the Huang–Rhys factor is a lower bound. The hole is taken from its band's edge, though by this method it first traps itself in this crystal, by 0.40 eV, which would lower the zero-phonon line by as much. In our tests of an earlier version of this method in GaN, emission peaks were 0.15 to 0.9 eV too low, or 4 to 26% of its gap.", "The spin isn't settled, since in the first supercell, with no unpaired electrons the charge of 0 lies only about 0.09 eV higher than with two.", "With the Fermi level at the valence-band top, the formation energy is 28.00 eV at a charge of −4. By these runs that charge is never stable, and in a larger cell the defect may not keep it.", "With the Fermi level less than 1.61 eV above the valence-band top its energy is below zero, so it would form until it had pushed the Fermi level back.", "The size correction reaches 3.3 eV in the first supercell, so the energy at a charge of +4, +3 and +2 is less sure. Its structure at a charge of −2 isn't described here, and may differ by bonds that are broken or made. HSE06 often makes so wide a gap too narrow, by a few tenths of an eV or, in the widest, by over 2 eV, so levels may lie further from one edge or both than is given, and one just inside the true gap may be missed. The edges' error also passes into the formation energies of charged states, and of those with a shallow or localised carrier.", "The chemical potentials rest on energies at 0 K in r²SCAN, by our DFT code, of the elements, the host and any competing phases, each relaxed within its symmetry and searched for lower magnetic states in small cells. Those phases were picked from lists of known and predicted crystals by earlier calculations and learned potentials' estimates, so one may have been missed. Unmeasured cells that seem to be only the host with a little of the guest weren't counted."], "on HSE06": ["Our DFT code then relaxed the perfect cell and 13 of the defect's structures in HSE06, on the same lattice. The perfect cell's atoms moved by up to 0.01 Å, which gained 0.01 eV, and the defect's structures were given the same moves beforehand. The valence-band top and the gap of 5.35 eV are HSE06's by our DFT code for the crystal's own cell, whose atoms were relaxed likewise, but on a k-mesh and with its symmetry kept. That hardly changed the gap.", "At each structure's end our DFT code searched for a lower electronic state, with the net spin free. The atoms were held in that search, so it can miss a state that is lower only once they have moved. For the states that count it found none more than 0.03 eV lower.", "Last, this hybrid relaxed the defect straight from each supplied structure. At +4 and +3 that gave the state that counts, whose gain on relaxing is from there.", "With r²SCAN, VASP also relaxed the states that are stable or nearly so in a larger supercell, of 128 atoms whose images lie 11.9 Å apart, and corrected them likewise. That changed their energies by +0.42 eV at +4, +0.23 eV at +3, +0.03 eV at +2, +0.20 eV at +1, +0.36 eV at 0, +0.60 eV at −1 and +0.66 eV at −2. HSE06 wasn't run in that cell, and its energies at those charges are given the same changes. A still larger cell might move a level by up to as much again, either way. Any other charge takes the change of the nearest one that was repeated.", "As the Fermi level rises through the gap, the defect's charge goes from +4 to +3, then +2, then 0, then −1, then −2. (+4/+3) lies 3.16 eV above the valence-band top and 2.19 eV below the conduction-band bottom. (+3/+2) lies 3.46 eV above the valence-band top and 1.88 eV below the conduction-band bottom. (+2/0) lies 3.70 eV above the valence-band top and 1.65 eV below the conduction-band bottom. It takes more than one electron at once (negative U), and there the charge +1 lies 0.46 eV higher. (0/−1) lies 3.70 eV above the valence-band top and 1.64 eV below the conduction-band bottom. (−1/−2) lies 4.21 eV above the valence-band top and 1.14 eV below the conduction-band bottom.", "At a charge of +2, it has 3 N at 1.72 to 1.80 Å. At a charge of +3, with one unpaired electron and 53% of the atoms' spin on one Sc, it has 4 N at 1.74 to 1.79 Å, and one Sc atom has moved 3.5 Å away from it. At a charge of +4, it has 4 N at 1.76 to 1.79 Å, and one Sc atom has moved 3.5 Å away from it. At a charge of 0, with two unpaired electrons and 36% of the atoms' spin on one Si, it has 1 N at 1.68 Å, and one Al atom has moved 1.0 Å away from it. At a charge of −1, with one unpaired electron and 37% of the atoms' spin on one Si, it has 1 N at 1.73 Å, and one N atom has moved 1.1 Å away from it.", "The defect's own relaxation in HSE06 gained 0.01 eV at +4, 0.01 eV at +3, 0.02 eV at +2, 0.01 eV at +1, 0.01 eV at 0, 0.01 eV at −1, 0.01 eV at −2, 0.02 eV at −3 and 0.01 eV at −4.", "At a charge of +3 the defect can capture a hole from the valence-band top, which frees 3.16 eV. The atoms then move, by 1.1 amu^½ Å in mass-weighted distance, and give 0.78 eV to phonons, so the emission peaks at 2.38 eV. Of that relaxation, 0.29 eV is the correction for the cell's size, mostly for the ions' polarisation beyond it. The motion and its forces are only those within the cell. By the forces that set off that motion, the phonons' mean energy is 83 meV, and so the Huang–Rhys factor is 9.4. That makes the band 0.60 eV wide at half its height in the cold, and 0.62 eV at 300 K. The two states' parabolas cross 1.8 eV up, which is the classical barrier to capture without light. Any error in HSE06's gap passes into these energies. Stiff modes rule the phonons' mean energy, so the Huang–Rhys factor is a lower bound. This hybrid's light, as it's calculated here, wasn't checked against measurement.", "HSE06 often makes so wide a gap too narrow, by a few tenths of an eV or, in the widest, by over 2 eV, so levels may lie further from one edge or both than is given, and one just inside the true gap may be missed."], "on DD-RSH-CAM": ["Our DFT code then relaxed the perfect cell and 13 of the defect's structures in DD-RSH-CAM, on the same lattice. The perfect cell's atoms moved by up to 0.01 Å, which gained 0.01 eV, and the defect's structures were given the same moves beforehand. The valence-band top and the gap of 6.00 eV are DD-RSH-CAM's by our DFT code for the crystal's own cell, whose atoms were relaxed likewise, but on a k-mesh and with its symmetry kept. That hardly changed the gap. DD-RSH-CAM's share of exact exchange falls from 100% at short range to 22% at long range, which is the inverse of the crystal's electronic permittivity, and is half way between at 0.3 Å.", "At each structure's end our DFT code searched for a lower electronic state, with the net spin free. The atoms were held in that search, so it can miss a state that is lower only once they have moved. For the states that count it found none more than 0.03 eV lower.", "Last, this hybrid relaxed the defect straight from each supplied structure. At +4 and +3 that gave the state that counts, whose gain on relaxing is from there.", "With r²SCAN, VASP also relaxed the states that are stable or nearly so in a larger supercell, of 128 atoms whose images lie 11.9 Å apart, and corrected them likewise. That changed their energies by +0.42 eV at +4, +0.23 eV at +3, +0.03 eV at +2, +0.20 eV at +1, +0.36 eV at 0, +0.60 eV at −1 and +0.66 eV at −2. DD-RSH-CAM wasn't run in that cell, and its energies at those charges are given the same changes. A still larger cell might move a level by up to as much again, either way. Any other charge takes the change of the nearest one that was repeated.", "At a charge of +2, it has 3 N at 1.71 to 1.79 Å. At a charge of +3, with one unpaired electron and 54% of the atoms' spin on one Sc, it has 4 N at 1.74 to 1.79 Å, and one Sc atom has moved 3.5 Å away from it. At a charge of +4, it has 4 N at 1.76 to 1.79 Å, and one Sc atom has moved 3.5 Å away from it. At a charge of 0, with two unpaired electrons and 36% of the atoms' spin on one Si, it has 1 N at 1.67 Å, and one Al atom has moved 1.0 Å away from it. At a charge of −1, with one unpaired electron and 37% of the atoms' spin on one Si, it has 1 N at 1.72 Å, and one N atom has moved 1.1 Å away from it.", "The defect's own relaxation in DD-RSH-CAM gained 0.01 eV at +4, 0.01 eV at +3, 0.04 eV at +2, 0.03 eV at +1, 0.02 eV at 0, 0.02 eV at −1, 0.02 eV at −2, 0.03 eV at −3 and 0.02 eV at −4.", "At a charge of +3 the defect can capture a hole from the valence-band top, which frees 3.79 eV. The atoms then move, by 1.0 amu^½ Å in mass-weighted distance, and give 0.80 eV to phonons, so the emission peaks at 2.99 eV. Of that relaxation, 0.31 eV is the correction for the cell's size, mostly for the ions' polarisation beyond it. The motion and its forces are only those within the cell. By the forces that set off that motion, the phonons' mean energy is 85 meV, and so the Huang–Rhys factor is 9.5. That makes the band 0.61 eV wide at half its height in the cold, and 0.64 eV at 300 K. The two states' parabolas cross 2.8 eV up, which is the classical barrier to capture without light. Any error in DD-RSH-CAM's gap passes into these energies. Stiff modes rule the phonons' mean energy, so the Huang–Rhys factor is a lower bound. This hybrid's light, as it's calculated here, wasn't checked against measurement.", "The charge +3 is stable by only 0.07 eV, which is within this method's error, so it may not be stable at all."]}, "run_times": ["HSE06 single point, with a search for lower states, in our DFT code (64 atoms): 113 s on 8 vCPUs (AMD EPYC).", "HSE06 relaxation, with a search for lower states, in our DFT code, 12 runs (64 to 65 atoms): 65 to 2,213 s each on 8 vCPUs (AMD EPYC, Intel Xeon).", "HSE06 band edges of the host in our DFT code (16 atoms): 15 s on 16 vCPUs (AMD EPYC).", "HSE06 relaxation of the host's own cell in our DFT code (16 atoms): 73 s on 8 vCPUs (Intel Xeon).", "HSE06 band edges of the host in our DFT code (16 atoms): 43 s on 8 vCPUs (AMD EPYC).", "DD-RSH-CAM single point, with a search for lower states, in our DFT code (64 atoms): 198 s on 8 vCPUs (AMD EPYC).", "DD-RSH-CAM relaxation, with a search for lower states, in our DFT code, 12 runs (64 to 65 atoms): 95 to 2,970 s each on 8 vCPUs (AMD EPYC, Intel Xeon).", "DD-RSH-CAM band edges of the host in our DFT code (16 atoms): 23 s on 16 vCPUs (AMD EPYC).", "DD-RSH-CAM relaxation of the host's own cell in our DFT code (16 atoms): 127 s on 8 vCPUs (Intel Xeon).", "DD-RSH-CAM band edges of the host in our DFT code (16 atoms): 192 s on 8 vCPUs (Intel Xeon).", "HSE06 relaxation, with a search for lower states, in our DFT code, 2 runs (65 atoms): 15 to 16 s each on one H100.", "HSE06 single point, with a search for lower states, in our DFT code (65 atoms): 10 s on one H100.", "DD-RSH-CAM relaxation, with a search for lower states, in our DFT code, 2 runs (65 atoms): 23 to 26 s each on one H100.", "DD-RSH-CAM single point, with a search for lower states, in our DFT code (65 atoms): 12 s on one H100.", "HSE06 single point of a reference in our DFT code (2 atoms): 13 s on 8 vCPUs (AMD EPYC).", "r²SCAN single point, with a search for lower states, in our DFT code, 7 runs (64 to 65 atoms): 20 to 114 s each on 8 vCPUs (AMD EPYC, AMD EPYC 9755, Intel Xeon).", "r²SCAN single point of a reference in our DFT code (2 atoms): 3 s on 8 vCPUs (AMD EPYC).", "G₀W₀ of the host in our DFT code (16 atoms): 19 s on 16 vCPUs (AMD EPYC).", "G₀W₀ of a doped supercell in our DFT code, 3 runs (65 atoms): 51 to 154 s each on 16 vCPUs (AMD EPYC, AMD EPYC 9755)."]}